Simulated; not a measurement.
{"formula": "C6H6N4O4", "space_group": "P-1", "property": "spin–orbit splittings at the band edges", "method": {"name": "r²SCAN with spin–orbit coupling", "program": "dft", "known_error": "In our tests on 11 semiconductors with no atom heavier than tellurium, r²SCAN's split-off energies were typically 5% under the measured ones (in Carrier and Wei, arXiv:cond-mat/0403409), while its gaps are usually too narrow, and its spin splittings have had only one test against measurement (Sakano et al., arXiv:1205.3005)."}, "notes": ["The bands, and so the gap, were made self-consistent with spin–orbit coupling, with no atom moved.", "The crystal has an inversion, which with time reversal keeps every level twofold, so no band's spins are split.", "Coordinates of k are in the reciprocal axes of the conventional cell."], "caution": "The crystal's structure or ground state is in some doubt; see the notes after the results.", "structure": {"cell": {"a": 6.764, "b": 7.097, "c": 9.027, "alpha": 67.75, "beta": 87.94, "gamma": 62.58}, "sites": [["C", "2i", 0.2337, 0.136, 0.4683], ["C", "2i", 0.2351, 0.138, 0.3133], ["C", "2i", 0.2505, 0.3077, 0.1767], ["C", "2i", 0.2553, 0.3192, 0.4871], ["C", "2i", 0.2541, 0.4964, 0.1999], ["C", "2i", 0.2607, 0.4941, 0.3531], ["H", "2i", 0.2092, 0.8399, 0.5729], ["H", "2i", 0.2293, 0.9555, 0.7065], ["H", "2i", 0.2219, 0.0011, 0.2958], ["H", "2i", 0.2665, 0.1489, 0.0265], ["H", "2i", 0.2694, 0.4112, 0.9352], ["H", "2i", 0.2702, 0.6332, 0.3684], ["O", "2i", 0.2425, 0.8506, 0.1002], ["O", "2i", 0.2518, 0.6972, 0.9313], ["O", "2i", 0.265, 0.1762, 0.7622], ["O", "2i", 0.2911, 0.4906, 0.6488], ["N", "2i", 0.2113, 0.9709, 0.5912], ["N", "2i", 0.2498, 0.6914, 0.0706], ["N", "2i", 0.2606, 0.2892, 0.035], ["N", "2i", 0.2711, 0.3294, 0.6399]], "relaxed_in": "r²SCAN+rVV10", "starting_structure": "a measured one from the Crystallography Open Database"}, "values": {"r²SCAN_gap_without_the_coupling_eV": 1.64, "r²SCAN_gap_with_the_coupling_eV": 1.64, "valence_top_at": "near k = (−0.22, 0.26, 0.57)", "conduction_bottom_at": "near k = (−0.17, 0.25, 0.33)", "valence_spin_splitting_meV": 0, "valence_spin_splitting_coefficient_α_eV_Å": 0, "conduction_spin_splitting_meV": 0, "conduction_spin_splitting_coefficient_α_eV_Å": 0}, "ground_state": {"method": "r²SCAN+rVV10", "program": "dft", "energy_above_hull_meV_per_atom": 444, "magnetic_order": "none"}, "notes_on_the_results": {"notes": ["Without the coupling, neither edge is a threefold level that lies clear of the other bands, so no split-off energy is given.", "The remaining notes are on the crystal's structure and ground state.", "Its volume ends 7% smaller than in the measured structure from which it began. The calculation leaves out thermal and zero-point expansion.", "In our tests on crystals of molecules, so narrow a gap in r²SCAN+rVV10 was typically 25 to 40% narrower than HSE06's, which may itself be too narrow."]}, "run_times": {"this_property": ["r²SCAN single point, 2 runs (40 atoms): 7 s (32 k-points) and 12 s (120 k-points) on 16 vCPUs (AMD EPYC).", "r²SCAN single point with band energies, 2 runs (40 atoms, 32 k-points): 7 s (bands at 38 k-points) and 12 s (bands at 106 k-points) on 16 vCPUs (AMD EPYC).", "r²SCAN+SOC single point with band energies (40 atoms, 32 k-points, with a search for the band edges over many further k-points): 17 s on 16 vCPUs (AMD EPYC).", "Together these used 15 vCPU-minutes."]}}